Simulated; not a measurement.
{"material": "amorphous Si₆₁H₂₅C₁₄ at 2.013 g/cm³", "family": "covalent amorphous films", "design": {"base": "Si", "second": "C", "second_percent": 14, "third": "H", "third_percent": 25, "fourth": null, "fourth_percent": 0, "packing": 89}, "nominal_atomic_percent": {"C": 14.0, "H": 25.0, "Si": 61.0}, "method": "One cell of this glass, which learned potentials quenched from the melt and DFT then relaxed. One cell's values scatter about the glass's. Springs hindered gas molecules from forming while it was hot, and where there is Si they also hinder any O from bonding to C or H. The density is an input. So fast a quench leaves far more dangling bonds than a real film has, and the composition may really crystallise or unmix. VASP then calculated the cells in r²SCAN+rVV10 at one k-point, without spin. A cell counts as relaxed if no force is over 0.15 eV/Å. A learned potential proposes how the ions follow a strain or a field, and directions in which it slides are pinned. That can leave one cell's modulus a fifth too high. The moduli are Voigt's averages, an upper bound. Neighbours are counted within 0.4 Å of the sum of their covalent radii but not across four-membered rings, and their means are over the atoms other than hydrogen. The mean bond length averages each kind of bond's median, and leaves out bonds to hydrogen. The formation energy is from the elements' crystals and molecules, whose runs had their own cutoff and k-meshes, with no correction. The electrons' responses are plain r²SCAN's. The spectrum is of independent electrons on a finer mesh, with the empty bands raised by HSE06's shift. The index is at 633 nm, from ε∞ in a finite field, with that spectrum's dispersion. A defect's absorption can pull a cell's index below √ε∞.", "check_against_measurements": {"summary": "Against measurements on deposited films, at their measured densities, this method's mean error, and its root-mean-square error in a change, were: Young's modulus 15% high and 31% (9 cases, and 4 with no value); index 31% high and 76% (10 cases, and 7 with no value); dielectric constant κ 4% low and 23% (13 cases, and 1 with no value). Over amorphous materials of all sorts, they were 1% high and 2% for 50 bond lengths, and 1% high and 13% for 53 coordination numbers. The index did no better than predicting no change. No formation energy or thermal conductivity was compared.", "properties": {"Young's modulus": {"bar": "missed, with an error in a change of 31%, against a bar of 22% and 143% for predicting no change", "least_change_taken_as_resolved": "37%"}, "dielectric constant κ": {"bar": "missed, with an error in a change of 23%, against a bar of 15% and 40% for predicting no change", "least_change_taken_as_resolved": "27%"}, "mean bond length": {"bar": "missed, with an error in a change of 2.7% among films, against a bar of 2% and 22% for predicting no change", "least_change_taken_as_resolved": "4%"}, "mean coordination number": {"bar": "missed, with an error in a change of 13% (15% among films), against a bar of 10% and 69% for predicting no change", "least_change_taken_as_resolved": "17%"}}, "failed": {"refractive index": "an error in a change of 76%, against a bar of 3.5% and 18% for predicting no change"}}, "caution": "Some of these results are doubtful; see the notes after them.", "atoms_in_the_cell": {"C": 17, "H": 30, "Si": 73}, "density_g_per_cm3": 2.013, "youngs_modulus_gpa": 88.339, "mean_coordination": 4.0, "mean_bond_length_angstrom": 2.276, "formation_energy_ev_per_atom": 0.192, "pressure_gpa": -2.631, "bulk_modulus_gpa": 52.277, "shear_modulus_gpa": 36.253, "hse06_gap_between_levels_at_gamma_ev": 0.188, "failures": ["It gave no response to a field. Its gap in r²SCAN is under 0.25 eV, which is too narrow for a finite field."], "structure_from_the_learned_potential": {"cubic_cell_side_angstrom": 12.352, "positions_angstrom": {"C": [[2.961, 2.414, 7.526], [8.28, 1.859, 8.258], [1.937, 0.074, 4.75], [0.935, 6.801, 7.457], [11.419, 0.243, 6.766], [7.211, 11.728, 6.297], [11.185, 3.61, 9.185], [10.667, 3.692, 5.608], [0.46, 5.364, 7.591], [1.953, 1.515, 4.285], [10.083, 11.844, 6.825], [8.121, 1.409, 9.733], [4.299, 2.345, 8.273], [10.158, 4.433, 8.368], [7.861, 10.708, 5.326], [1.768, 9.937, 8.002], [9.113, 3.556, 5.659]], "H": [[4.076, 6.112, 7.362], [2.683, 9.344, 7.968], [2.071, 12.343, 5.83], [0.985, 9.392, 7.487], [2.733, 11.848, 4.277], [1.187, 4.696, 7.11], [2.805, 3.394, 7.066], [2.872, 2.026, 4.576], [11.165, 2.788, 5.973], [11.513, 0.96, 7.587], [12.277, 11.922, 6.827], [2.119, 2.214, 8.195], [8.96, 0.749, 10.008], [0.117, 9.602, 5.68], [1.894, 1.577, 3.195], [2.917, 1.683, 6.718], [10.765, 3.242, 10.125], [1.951, 10.868, 7.464], [11.529, 0.796, 5.829], [5.299, 4.008, 5.671], [1.057, 7.086, 6.412], [11.043, 3.872, 4.594], [11.105, 9.546, 7.892], [3.009, 7.827, 6.143], [1.896, 6.97, 7.949], [11.549, 2.726, 8.65], [0.214, 7.49, 7.903], [5.091, 2.651, 7.572], [1.118, 2.092, 4.688], [0.994, 11.929, 4.511]], "Si": [[9.736, 5.969, 9.364], [11.575, 11.444, 10.066], [1.333, 10.292, 9.796], [3.527, 8.214, 4.814], [12.217, 8.422, 2.762], [12.235, 12.274, 1.97], [8.127, 9.344, 12.279], [6.085, 1.583, 4.245], [6.783, 10.245, 3.864], [5.244, 6.754, 4.191], [4.356, 3.771, 9.542], [10.169, 11.768, 3.089], [6.234, 5.169, 5.511], [1.049, 8.263, 11.153], [9.146, 11.091, 1.03], [1.818, 0.69, 11.742], [4.239, 5.263, 2.661], [4.915, 0.32, 11.838], [11.291, 9.047, 4.957], [11.514, 2.079, 1.491], [11.239, 10.997, 0.024], [2.732, 6.608, 11.433], [6.222, 6.141, 11.746], [4.882, 10.14, 5.28], [6.599, 7.923, 0.984], [8.206, 4.665, 4.393], [4.978, 5.782, 8.508], [4.557, 2.473, 0.508], [4.42, 11.341, 1.396], [2.003, 11.499, 1.193], [8.512, 0.609, 6.894], [1.991, 4.958, 3.435], [6.984, 10.225, 10.399], [6.828, 9.912, 6.7], [8.429, 1.922, 4.932], [8.71, 7.29, 7.772], [8.62, 3.554, 7.606], [0.281, 4.826, 9.416], [10.555, 6.967, 1.926], [1.926, 7.349, 3.162], [8.465, 5.945, 11.302], [7.88, 2.411, 11.408], [9.171, 4.13, 0.201], [11.087, 5.098, 6.825], [11.84, 0.895, 11.612], [7.07, 7.936, 3.262], [4.777, 0.505, 8.488], [5.597, 3.214, 2.485], [0.62, 9.571, 0.777], [9.37, 1.704, 2.639], [7.123, 5.524, 7.609], [10.186, 7.152, 5.885], [7.958, 3.656, 2.251], [11.63, 6.619, 10.854], [4.743, 9.565, 10.692], [9.071, 6.754, 3.823], [5.426, 12.346, 6.102], [0.703, 3.895, 1.593], [2.303, 4.382, 10.615], [2.267, 2.9, 0.088], [4.695, 7.227, 10.302], [4.61, 9.106, 0.672], [7.913, 0.745, 0.957], [10.137, 10.622, 8.279], [8.108, 9.396, 8.541], [9.737, 7.679, 12.16], [6.299, 12.211, 2.585], [5.836, 3.749, 11.401], [6.59, 0.203, 10.028], [9.727, 10.84, 5.234], [11.352, 5.186, 0.548], [3.368, 7.107, 1.299], [3.331, 11.69, 10.182]]}}, "structure_relaxed_by_dft": {"cubic_cell_side_angstrom": 12.352, "positions_angstrom": {"C": [[2.924, 2.363, 7.536], [8.282, 1.865, 8.25], [1.949, 12.231, 4.635], [0.902, 6.901, 7.548], [11.465, 0.24, 6.72], [7.236, 11.742, 6.278], [11.214, 3.592, 9.156], [10.69, 3.709, 5.578], [0.485, 5.433, 7.607], [2.058, 1.341, 4.234], [10.122, 11.846, 6.818], [8.136, 1.414, 9.736], [4.278, 2.331, 8.276], [10.193, 4.444, 8.344], [7.887, 10.71, 5.291], [1.745, 10.005, 7.984], [9.126, 3.599, 5.654]], "H": [[4.06, 6.105, 7.337], [2.68, 9.437, 7.925], [2.139, 12.091, 5.704], [0.973, 9.46, 7.446], [2.675, 11.614, 4.094], [1.255, 4.816, 7.118], [2.754, 3.331, 7.05], [3.031, 1.764, 4.503], [11.178, 2.782, 5.908], [11.594, 0.943, 7.552], [12.315, 11.902, 6.741], [2.092, 2.164, 8.223], [8.995, 0.779, 10.03], [0.141, 9.588, 5.678], [1.948, 1.473, 3.151], [2.885, 1.604, 6.746], [10.779, 3.218, 10.092], [1.912, 10.963, 7.483], [11.538, 0.808, 5.784], [5.325, 4.028, 5.708], [1.032, 7.243, 6.518], [11.041, 3.906, 4.556], [11.157, 9.562, 8.009], [3.0, 7.834, 6.16], [1.848, 7.078, 8.075], [11.564, 2.708, 8.602], [0.144, 7.542, 8.015], [5.06, 2.647, 7.563], [1.293, 1.96, 4.715], [0.955, 11.817, 4.429]], "Si": [[9.746, 5.959, 9.362], [11.556, 11.488, 10.122], [1.352, 10.338, 9.801], [3.49, 8.21, 4.812], [12.221, 8.411, 2.776], [12.191, 0.002, 1.84], [8.12, 9.349, 12.269], [6.067, 1.592, 4.278], [6.789, 10.241, 3.848], [5.225, 6.759, 4.199], [4.357, 3.782, 9.524], [10.161, 11.814, 3.078], [6.237, 5.207, 5.538], [1.023, 8.285, 11.169], [9.074, 11.125, 1.052], [1.759, 0.762, 11.694], [4.168, 5.265, 2.696], [4.905, 0.297, 11.858], [11.301, 9.042, 4.961], [11.473, 2.212, 1.578], [11.144, 10.917, 12.352], [2.727, 6.629, 11.434], [6.194, 6.114, 11.722], [4.884, 10.129, 5.262], [6.607, 7.878, 0.963], [8.197, 4.689, 4.4], [4.97, 5.795, 8.483], [4.525, 2.47, 0.512], [4.396, 11.319, 1.412], [1.973, 11.536, 1.122], [8.542, 0.617, 6.901], [1.945, 4.926, 3.654], [6.989, 10.222, 10.391], [6.851, 9.925, 6.673], [8.432, 1.943, 4.962], [8.716, 7.315, 7.792], [8.636, 3.576, 7.607], [0.298, 4.809, 9.404], [10.546, 6.96, 1.938], [1.921, 7.306, 3.164], [8.451, 5.909, 11.287], [7.867, 2.431, 11.392], [9.17, 4.114, 0.225], [11.129, 5.109, 6.797], [11.779, 0.932, 11.77], [7.052, 7.945, 3.248], [4.798, 0.495, 8.506], [5.564, 3.224, 2.496], [0.578, 9.586, 0.799], [9.348, 1.733, 2.687], [7.138, 5.529, 7.645], [10.177, 7.156, 5.877], [7.913, 3.685, 2.257], [11.618, 6.599, 10.87], [4.751, 9.559, 10.648], [9.046, 6.776, 3.812], [5.438, 12.319, 6.118], [0.757, 3.993, 1.649], [2.312, 4.402, 10.626], [2.241, 2.938, 0.122], [4.694, 7.233, 10.279], [4.62, 9.088, 0.646], [7.838, 0.78, 0.951], [10.162, 10.652, 8.294], [8.122, 9.426, 8.527], [9.705, 7.647, 12.186], [6.262, 12.214, 2.613], [5.811, 3.738, 11.403], [6.605, 0.203, 10.055], [9.745, 10.839, 5.232], [11.364, 5.189, 0.551], [3.366, 7.09, 1.289], [3.373, 11.672, 10.202]]}}, "notes_on_the_results": {"known_limit": "A later test found that the cells of amorphous Si₆₁H₂₅C₁₄ at 2.013 g/cm³ (a packing of 89) have partly unmixed. On average, Si is 85% of the atoms in a cell's richer half and 43% in the other, where a random mix would give about 68% and 54%. The means over the cells may therefore depend on their size, and needn't be a uniform film's. "}, "run_times": ["melt and quenches on learned NEPs in LAMMPS, and an anneal on PET-MAD-S 1.6, 6 runs (119 to 121 atoms): 3,754 to 5,553 s each on 4 vCPUs (AMD EPYC, Intel Xeon).", "r²SCAN+rVV10 relaxation in VASP, 6 runs (119 to 121 atoms): 433 to 1,039 s each on 16 vCPUs (AMD EPYC, Intel Xeon).", "a step, with no result, 4 runs: 51 to 136 s each on 16 vCPUs (AMD EPYC, Intel Xeon).", "r²SCAN+rVV10 elastic constants in VASP, 6 runs (119 to 121 atoms): 1,075 to 1,675 s each on 16 vCPUs (AMD EPYC, Intel Xeon).", "HSE06 levels in VASP, 4 runs (119 to 121 atoms): 124 to 1,038 s each on 16 vCPUs (AMD EPYC, Intel Xeon).", "r²SCAN optical spectrum in VASP, 4 runs (119 to 121 atoms): 524 to 1,004 s each on 16 vCPUs (AMD EPYC, Intel Xeon)."]}